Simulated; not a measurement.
{"formula": "CaLaNi4Si2", "space_group": "P-6m2", "property": "plasma frequency and Fermi velocity", "method": {"name": "r²SCAN", "program": "The DFT code and BoltzTraP2 26.3.1", "known_error": "In our tests on 28 metals, its plasma frequencies missed the measured ones by 13% in the median and were mostly too high, most of all in the magnets Fe and FeSn, at 1.7 and 2.6 times the measured."}, "notes": ["BoltzTraP2 interpolated the bands from 132 irreducible k-points. The sums over the Fermi surface are at 300 K, without spin–orbit coupling. The plasma frequency is Drude's, unscreened. All electrons are taken to have one mean free path λ, which isn't calculated. Correlations that make electrons heavier are left out."], "values": {"plasma_frequency_eV": 5.3, "rms_fermi_velocity_1e5_m_per_s": 5.95, "resistivity_times_mean_free_path_1e-16_ohm_m2": 10.9, "lowest_plasma_frequency_eV": 1.89, "highest_plasma_frequency_eV": 6.35, "resistivity_times_mean_free_path_along_best_axis_1e-16_ohm_m2": 7.71, "resistivity_times_mean_free_path_along_worst_axis_1e-16_ohm_m2": 61.8}, "structure": {"cell": {"a": 3.988, "c": 9.92}, "sites": [["Ca", "1a", 0, 0, 0], ["La", "1d", "1/3", "2/3", 0.5], ["Ni", "2g", 0, 0, 0.2882], ["Ni", "2h", "1/3", "2/3", 0.2067], ["Si", "2i", "2/3", "1/3", 0.2454]], "relaxed_in": "r²SCAN", "starting_structure": "a calculated one from the Open Quantum Materials Database"}, "ground_state": {"method": "r²SCAN", "program": "dft", "energy_above_hull_meV_per_atom": 10, "magnetic_order": "none"}, "notes_on_the_results": {"notes": ["The plasma frequency is 6.35 eV in the ab plane and 1.89 along c, with a root mean square of 5.30. On their own k-mesh, these sums have 0.52 states per eV and atom at the Fermi level.", "The resistivity times λ is 7.71 × 10⁻¹⁶ Ω m² in the ab plane and 61.8 along c, with a harmonic mean of 10.9."]}, "run_times": {"this_property": ["r²SCAN single point with band energies, 2 runs (8 atoms, 400 k-points): 19 s (bands at 57 k-points) and 27 s (bands at 132 k-points) on 4 vCPUs (AMD EPYC).", "r²SCAN single point with band energies (8 atoms, 400 k-points, bands at 320 k-points): 17 s on 16 vCPUs (AMD EPYC).", "BoltzTraP2, band interpolation and Boltzmann transport, 2 runs (8 atoms, 5 bands): 5 s (57 irreducible k-points) and 6 s (132 irreducible k-points) on 4 vCPUs (AMD EPYC).", "Together these used 8.3 vCPU-minutes."]}}